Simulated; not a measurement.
{"formula": "RbBr", "space_group": "Fm-3m", "property": "Bader charges", "method": {"name": "r²SCAN+rVV10, with Bader's analysis of the density", "program": "our DFT code", "known_error": "In our tests on over 100 crystals, our DFT code's and VASP's mean charges of an element differed by 0.01 e in the median, and by about 0.3 e at most, in perchlorates, where our DFT code's match a calculation with all the electrons."}, "notes": ["A Bader charge is not an oxidation state: in a salt it's usually smaller, and in an alloy it also counts how the atoms share the space.", "Our own script averages the atoms' charges, and gives any maximum of the density on a bond between two like atoms of a non-metal or metalloid to those atoms.", "The remaining notes are on the crystal's structure and ground state.", "The gap of a halide in r²SCAN+rVV10 is typically 25 to 35% too narrow, by our tests."], "values": {"mean_charges_e": {"Rb": 0.84, "Br": -0.84}, "mean_basin_volumes_Å3": {"Rb": 29.7, "Br": 48.9}}, "structure": {"cell": {"a": 6.847}, "sites": [["Rb", "4a", 0, 0, 0], ["Br", "4b", 0.5, 0.5, 0.5]], "relaxed_in": "r²SCAN+rVV10", "starting_structure": "a measured one from the Crystallography Open Database"}, "ground_state": {"method": "r²SCAN+rVV10", "program": "our DFT code", "energy_above_hull_meV_per_atom": 0, "magnetic_order": "none"}, "run_times": {"this_property": ["Our DFT code, r²SCAN+rVV10 single point with Bader charges (2 atoms, 8×8×8 k-mesh): 3 s on 4 vCPUs (AMD EPYC)."]}}